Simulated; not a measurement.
{"formula": "Pr3Si2", "space_group": "P4/mbm", "property": "magnetic ground state among collinear orders", "method": {"name": "r²SCAN", "program": "our DFT code", "known_error": "On metals with no moment on V to Ni or in an f shell in our tests, it told rightly whether a magnet has a net moment or is an antiferromagnet in 4 of 7, gave moments to 7 of 18 that have no magnetic order, and made weak magnets' moments several times too large. Its competing phases and elements may have used one too. Put on one zero, their energies agreed within 0.13 meV per atom in nine of ten, but about one magnetic run in fifty ended in another state."}, "notes": ["The moments are spins alone, and a site's is that within a sphere whose radius is about 0.4 of its atom's shortest bond.", "A label such as Pr1 counts that element's sites, in the structure's order.", "The polarisation is averaged over about 0.1 eV.", "Pr is calculated as trivalent, with its 4f electrons held in the core, so their moment and levels are left out. Its PAW file is pslibrary's, regenerated with an added f projector that was set by agreement with VASP."], "caution": "Some of these results are doubtful; see the notes after them.", "values": {"magnetic_order_without_4f_moments": "ferromagnetic", "kind_of_order_is_decided_in_this_method": true, "net_moment_without_4f_moments_μB_per_formula_unit": 0.75, "magnetisation_without_4f_moments_T": 0.064, "site_moments_without_4f_moments_μB": {"Pr1": 0.13, "Pr2": [0.12, 0.06]}, "spin_polarisation_at_fermi_level_percent_without_4f_moments": 32, "list_of_orders": [{"order": "parallel spins", "energy_meV_per_magnetic_atom": -6.3}, {"order": "no moments", "energy_meV_per_magnetic_atom": 0}]}, "structure": {"cell": {"a": 7.865, "c": 4.402}, "sites": [["Pr", "2a", 0, 0, 0], ["Pr", "4h", 0.1767, 0.6767, 0.5], ["Si", "4g", 0.3903, 0.8903, 0]], "relaxed_in": "r²SCAN", "starting_structure": "a calculated one from the Materials Project"}, "ground_state": {"method": "r²SCAN", "program": "our DFT code", "energy_above_hull_meV_per_atom": 0}, "notes_on_the_results": {"notes": ["By their coarse meshes of k-points, the list's energies can be several meV off.", "Its only moments lie outside the 4f shells of Pr. The real crystal's order would be set by the 4f moments, which are left out.", "DFT often gives a metal weak moments, outside its 4f shells, that the real one lacks, so this one's may not be real.", "This is the lowest state found from eight collinear starts. The list's distances and energies, per magnetic atom, are from rougher runs with fewer k-points, on the structure relaxed from parallel spins. With the two compared states relaxed and with the full k-points, the best other state lies 7.2 meV per magnetic atom higher. The atoms that count as magnetic here are 2/3 of the Pr.", "In its magnetic order, a distortion shifts atoms by up to 0.01 Å, which is averaged out in the structure that is given."]}}